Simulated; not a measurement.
{"formula": "Sc12Fe6In", "space_group": "Im-3", "property": "electric field gradients and quadrupole couplings", "method": {"name": "r²SCAN", "program": "dft", "known_error": "In our tests on 74 crystals, none a known magnet or with a U, 83 quadrupole couplings lay typically 10% from the measured ones, but small ones can be far off, and in four salts with nearly degenerate d orbitals Fe's Mössbauer splittings were mostly 1.6 to 3 times too large."}, "notes": ["The gradients are for atoms at rest. Vzz is the tensor's principal value of largest size. A coupling is the size of eQVzz/h, for the isotope's tabulated quadrupole moment Q (Stone, IAEA, INDC(NDS)-0833, 2021).", "Spin–orbit coupling is left out, which can move the gradients at and beside In. In our tests it moved some heavy elements' by next to nothing, and Bi's in Bi₂Se₃ by over half.", "The gradients are those of the magnetic state, whose order, uneven filling of the orbitals or slight distortion can give a site a gradient or an asymmetry that the structure's symmetry forbids. Where it makes a site's atoms differ, the largest is given. An NQR line leaves out the hyperfine field of that order, which would split it.", "The remaining notes are on the crystal's structure and ground state.", "r²SCAN puts the magnetic metals Cr, Fe and Co too low in energy beside many of their compounds, so one that has been made can seem unstable, most of all where that element is among its competing phases.", "r²SCAN can give a metal moments that are too large, or that the real one lacks, and can choose the wrong order."], "caution": "Some of these results are doubtful; see the notes after them.", "structure": {"cell": {"a": 9.103}, "sites": [["Sc", "24g", 0, 0.194, 0.2927], ["Fe", "12e", 0.1178, 0, 0.5], ["In", "2a", 0, 0, 0]], "relaxed_in": "r²SCAN", "starting_structure": "a calculated one from the Alexandria database"}, "values": {"sites": {"Sc": {"Vzz_1e21_V_per_m2": -2.72, "asymmetry": 0.1, "Vzz_axis": "at 78° to its shortest bond (to Fe)", "isotope": "45Sc", "quadrupole_coupling_size_MHz": 14.5, "highest_NQR_line_MHz": 3.09}, "Fe": {"Vzz_1e21_V_per_m2": -5.27, "asymmetry": 0.37}, "In": {"Vzz_1e21_V_per_m2": 0.0}}}, "ground_state": {"method": "r²SCAN", "program": "dft", "energy_above_hull_meV_per_atom": 103, "magnetic_order": "ferromagnetic"}, "notes_on_the_results": {"notes": ["Among the atoms of Sc, Vzz lies along 6 different directions.", "At Fe, a coarser mesh of k-points may change the gradient by up to a quarter, or by 0.04 × 10²¹ V/m² where it is small."]}, "run_times": {"this_property": ["r²SCAN single point with electric field gradients, 2 runs (19 atoms, spin-polarised): 63 s (256 k-points) and 85 s (8×8×8 k-mesh) on 16 vCPUs (Intel Xeon)."]}}